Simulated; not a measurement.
{"fragment": "HCHO", "formula": "CH2O", "face": "IrAl(110)", "about": "Part of a network of reactions for the thermal atomic layer deposition of IrAl on itself. The slab was cut from the crystal at rev-vdW-DF2's lattice (a = 3.006 Å), and is 6.5 Å thick, with its lowest 50% of atoms held and Al and Ir outermost. In rev-vdW-DF2 it had the lowest surface energy, by only 1 to 3%, of 8 endings of 5 low-index faces that aren't polar, each in its smallest cell, at chemical potentials midway between those of the film's equilibria with its two neighbouring solids. In rev-vdW-DF2's tests of this slab with Cl, CO and an adatom, a finer k-mesh than the energies' moved an energy of adsorption by up to 0.04 eV (2.2%), a wider cell (where the site was the same) by 0.02 eV (1.0%), and more held layers by 0.08 eV (4.1%), where the percentages are of those energies' mean size.", "method": "Plane-wave PAW DFT. rev-vdW-DF2 made the structures and vibrations, from starts that learned potentials proposed, and r²SCAN+rVV10, optB88-vdW and RPBE are single points on those structures. optB88-vdW is close kin to rev-vdW-DF2, so their agreement shows little, and RPBE has no dispersion, so it binds large fragments too weakly. A star marks what is adsorbed. Each fragment is alone in its cell on a clean face, where a film that grows is crowded and rough. Energies are electronic, with no zero-point energy unless they say so. The slab is Al32Ir32, with its lowest 32 atoms held, in a cell of 1.02 nm² by 22.5 Å, with a dipole correction. Its k-mesh is 2×2 shifted for structures and 3×3 for energies, which are extrapolated from a Gaussian smearing of 0.2 eV. Each energy had a search for lower electronic states. rev-vdW-DF2's also tested for a magnet, and the other methods have spin only where it found one. Free molecules and solids were relaxed in rev-vdW-DF2 too, in cells and meshes of their own, and each method has one cutoff for them and the slab. Atoms count as bonded within 1.22 times the sum of their covalent radii plus 0.1 Å, and hollows of different stacking aren't told apart. Wavenumbers are with the slab held still, so by the reduced mass the stretch of a bond to one of its atoms is too low, by up to about half where that atom is much the lighter.", "search": "The learned potential PET-MAD relaxed 40 starts, which were made by docking it at random sites. It then tried 16 changes to the lowest. Another learned potential relaxed 96 more starts. DFT relaxed 4 of the proposed structures.", "known_errors": ["Against 9 binding energies of H, O and small molecules on Ru, Rh and Ir, derived from measurements, the mean absolute error was 0.33 eV (29% of the mean size) in rev-vdW-DF2, 0.49 (43%) in r²SCAN+rVV10, 0.33 (29%) in optB88-vdW and 0.29 (25%) in RPBE. In rev-vdW-DF2, all of them were too strong. RPBE's error is mostly that of NH₃ and two alkanes, which it binds too weakly or not at all. In rev-vdW-DF2, 7 differences between them of over 0.2 eV (0.61 on average) were 25% off, and 100% had the right sign. So rev-vdW-DF2 missed our pass mark (0.2 eV and 25%, with differences under 50% off and 85% right in sign). Trends between faces are barely tested. No measured case had a halogen, a precursor or a large ligand, or was on Mo or a compound.", "A random 75 early fragments were searched again, about three times as hard and from another seed. In rev-vdW-DF2 that found a state over 0.1 eV lower (3% of a mean formation energy) in 6 of them, by at most 0.8 eV. The larger ones among them had had about 50 to 65 starts on PET-MAD, where later ones have 112."], "first_starts_that_became_something_else_on_PET-MAD": {"HCO* + H*": 5}, "adsorption_energy_eV": {"reaction": "HCHO(g) → HCHO*", "rev-vdW-DF2": -1.36, "r²SCAN+rVV10": -1.59, "optB88-vdW": -1.34, "RPBE": -0.58, "range": "1.01 eV, 83% of their mean size (0.25 eV without RPBE)", "signs": "agree"}, "formation_energy_eV": {"reaction": "CH4(g) + H2O(g) → HCHO* + 2 H2(g)", "rev-vdW-DF2": 0.97, "r²SCAN+rVV10": 1.03, "optB88-vdW": 0.92, "RPBE": 1.78, "range": "0.86 eV, 73% of their mean size (0.11 eV without RPBE)", "signs": "agree"}, "desorption": {"about": "Whole, by detailed balance with an ideal gas, assuming that every collision sticks with no barrier, on 15 sites a nm². It may react sooner. The adsorbate's atoms vibrate harmonically on a rigid slab, with imaginary modes and those under 50 cm⁻¹ raised to that, which understates the entropy of what is loosely bound.", "°C": [200, 300, 400], "rev-vdW-DF2_zero_point_change_on_adsorbing_eV": 0.1, "free_energy_of_adsorption_at_10_Pa_eV": {"rev-vdW-DF2": [-0.01, 0.26, 0.52], "r²SCAN+rVV10": [-0.23, 0.03, 0.3], "optB88-vdW": [0.01, 0.28, 0.54], "RPBE": [0.77, 1.03, 1.3]}, "log10_rate_constant_per_s": {"rev-vdW-DF2": [4.0, 6.4, 8.0], "r²SCAN+rVV10": [1.7, 4.4, 6.3], "optB88-vdW": [4.3, 6.6, 8.2], "RPBE": [12.3, 13.2, 13.8], "range": [10.6, 8.8, 7.5], "range_without_RPBE": [2.6, 2.2, 1.9]}}, "in_rev-vdW-DF2": {"bonded": "C to 1 Ir; O to 1 Al and 1 Ir", "bonds_to_the_slab_Å": {"C1–Ir(s)": [2.14], "O4–Al(s)": [1.85], "O4–Ir(s)": [2.26]}, "own_bonds_Å": {"C1–H2": 1.1, "C1–H3": 1.1, "C1–O4": 1.45}, "bader_charge_e": -0.86, "bader_charges_e": {"C1": 0.28, "H2": 0.01, "H3": 0.03, "O4": -1.17}, "work_function_eV": {"clean": 5.22, "with_it": 5.06}, "d_band_centre_of_the_bonded_atoms_when_clean_eV": -1.69, "largest_move_of_a_slab_atom_Å": 0.17, "wavenumbers_cm-1": "185 223 318 434 523 739 840 1147 1157 1425 2923 2990", "poses_and_their_eV_above_it_on_the_structures_mesh": [["C to 1 Ir; O to 1 Al and 1 Ir", 0.0], ["C to 1 Ir; O to 2 Al", 0.14], ["C to 2 Al and 1 Ir; O to 1 Al", 0.19], ["C to 1 Ir; O to 2 Al and 1 Ir", 0.21]], "structure_Å": "C1 0.00 0.00 1.75; H2 0.95 0.09 2.30; H3 -0.82 0.35 2.38; O4 -0.21 -1.40 1.43; Ir(s) -0.11 0.96 -0.16; Al(s) 0.98 -1.66 0.03; Ir(s) -1.77 -1.40 -0.20"}, "run_times": ["a search for a fragment's poses with the learned potential PET-MAD (68 atoms): 118 s on 16 vCPUs (AMD EPYC).", "relaxations with a learned potential, and not DFT (68 atoms): 11 s on one shared H100.", "rev-vdW-DF2 relaxation of a slab, 5 runs (64 to 68 atoms): 18 to 127 s each on 16 vCPUs (AMD EPYC, Intel Xeon).", "rev-vdW-DF2 single point on a slab, with a search for lower electronic states, 3 runs (64 to 68 atoms): 18 to 697 s each on 16 vCPUs (AMD EPYC, Intel Xeon).", "r²SCAN+rVV10 single point on a slab, with a search for lower electronic states, 2 runs (64 to 68 atoms): 67 to 320 s each on 16 vCPUs (AMD EPYC, Intel Xeon).", "optB88-vdW single point on a slab, with a search for lower electronic states, 2 runs (64 to 68 atoms): 24 to 50 s each on 16 vCPUs (AMD EPYC, Intel Xeon).", "RPBE single point on a slab, with a search for lower electronic states, 2 runs (64 to 68 atoms): 18 to 83 s each on 16 vCPUs (AMD EPYC, Intel Xeon).", "rev-vdW-DF2 force constants of an adsorbate by finite differences in the DFT code (68 atoms): 292 s on 16 vCPUs (Intel Xeon)."]}